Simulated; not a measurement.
{"series": "Metals through monolayer 1H-TaS₂ with one Ta vacancy", "what_changes": "the metal", "about": "These values are gathered from the members' own records, and the series may have further members that aren't given here. A pair of members is compared in the methods that have both. The methods disagree on it if two put it in opposite orders, each by more than any stated margin, and it's otherwise too close to tell if one is within that margin. Signs are counted likewise. A percentage is null where the mean size is within the margin. Agreement between methods doesn't show that they're right.", "quantities": [{"quantity": "the barrier for one neutral atom to pass through, from where it lands on the upper face (0 where it falls into the opening; a low one can hide a deep trap, as it leaves out the energy to get away), in eV", "methods_and_checks": ["Plane-wave PAW DFT in our DFT code, on a neutral, free-standing sheet. r²SCAN+rVV10 (in TaS₂ and NbS₂, rev-vdW-DF2) relaxed the minima and paths, which the learned potential PET-MAD-S 1.6 proposed, and the other functionals are single points at its structures. The barriers are unchecked, as we found no measured one for a metal's passage through a known opening. Against related measurements, mostly on supported sheets or bulk crystals, r²SCAN+rVV10 missed two of our marks. Taking a top under the free atom's energy plus 0.3 eV as passable, it gave 4 of 5 reported outcomes (3 of them inferred with DFT's help), but not the only one that was blocked, Au at bilayer silica. For K on graphene it gave a binding 46% (0.46 eV) stronger, and a height just over 7% lower, than those on graphite, against marks of 25% and 7%. It met our marks on 6 bond lengths in graphene's holes (1.2% off on average; 4 are EXAFS fits of N-doped carbon powders) and on adatoms' sites and magnetism (5 of 6 right, but not Co's site). The search can miss a lower path or minimum. A second one, with other random starts and twice the effort, moved 5 of 58 random cases' barriers by over 0.1 eV: one down by 0.4 eV (53%), and four up by 8 to 14%. Another learned potential led DFT to a barrier over 0.1 eV lower in 2 of 27 (by 4 to 5%), and to such a deeper minimum in 1 of 28 (by 7% of its binding). Cells about twice as large moved 10 barriers by 0.05 eV on average (1.5% of their mean, but 45% of the smallest), and their binding energies by up to 7%, though the cases that depend most on the k-mesh weren't among them. In 4 cases VASP, on the same structures, differed by up to 0.02 eV in the barrier (at most 8%) and up to 0.13 eV in the binding energy (29% of that one)."], "members": [{"member": "Li", "note": "A trap lies on the path, out of which the atom has to climb about 0.6 eV in rev-vdW-DF2, more than the barrier from above.", "rev-vdW-DF2": 0.26}, {"member": "Na", "rev-vdW-DF2": 0.78, "r²SCAN+rVV10": 0.92, "RPBE": 0.82}, {"member": "Mg", "note": "From above the atom relaxes as far as it does from below, so no barrier was found on the way in. What holds it back is the depth of its minimum. Another drop stopped further out, at a height of 2.4 Å and 1.6 eV higher in rev-vdW-DF2, and the hop in from there wasn't climbed. In rev-vdW-DF2 the opening holds the atom 2.3 eV more tightly than the perfect sheet does, so getting away costs more than passing.", "rev-vdW-DF2": 0.0}, {"member": "Al", "note": "A negative barrier means that those single points put the top's structure under the landing's, so that they show no barrier at that structure. In rev-vdW-DF2 the opening holds the atom 3.5 eV more tightly than the perfect sheet does, so getting away costs more than passing.", "RPBE": 0.01}, {"member": "K", "rev-vdW-DF2": 2.05, "r²SCAN+rVV10": 2.11, "RPBE": 2.48}, {"member": "Ca", "note": "A trap lies on the path, out of which the atom has to climb about 1.1 eV in rev-vdW-DF2, more than the barrier from above. In rev-vdW-DF2 the opening holds the atom 1.1 eV more tightly than the perfect sheet does, so getting away costs more than passing.", "rev-vdW-DF2": 0.45, "RPBE": 0.47}, {"member": "Sc", "note": "From above the atom relaxes as far as it does from below, so no barrier was found on the way in. What holds it back is the depth of its minimum. Another drop stopped further out, at a height of 2.7 Å and 2.8 eV higher in rev-vdW-DF2, and the hop in from there wasn't climbed. In rev-vdW-DF2 the opening holds the atom 3.6 eV more tightly than the perfect sheet does, so getting away costs more than passing.", "rev-vdW-DF2": 0.0}, {"member": "Ti", "note": "From above the atom relaxes as far as it does from below, so no barrier was found on the way in. What holds it back is the depth of its minimum. Another drop stopped further out, at a height of 2.4 Å and 3.9 eV higher in rev-vdW-DF2, and the hop in from there wasn't climbed. In rev-vdW-DF2 the opening holds the atom 4.6 eV more tightly than the perfect sheet does, so getting away costs more than passing.", "rev-vdW-DF2": 0.0}, {"member": "V", "note": "From above the atom relaxes as far as it does from below, so no barrier was found on the way in. What holds it back is the depth of its minimum. Another drop stopped further out, at a height of 2.1 Å and 4.3 eV higher in rev-vdW-DF2, and the hop in from there wasn't climbed. In rev-vdW-DF2 the opening holds the atom 5.0 eV more tightly than the perfect sheet does, so getting away costs more than passing.", "rev-vdW-DF2": 0.0}, {"member": "Cr", "note": "From above the atom relaxes as far as it does from below, so no barrier was found on the way in. What holds it back is the depth of its minimum. In rev-vdW-DF2 the opening holds the atom 4.9 eV more tightly than the perfect sheet does, so getting away costs more than passing.", "rev-vdW-DF2": 0.0}, {"member": "Mn", "note": "From above the atom relaxes as far as it does from below, so no barrier was found on the way in. What holds it back is the depth of its minimum. Another drop stopped further out, at a height of 2.2 Å and 3.7 eV higher in rev-vdW-DF2, and the hop in from there wasn't climbed. In rev-vdW-DF2 the opening holds the atom 4.4 eV more tightly than the perfect sheet does, so getting away costs more than passing.", "rev-vdW-DF2": 0.0}, {"member": "Fe", "note": "From above the atom relaxes as far as it does from below, so no barrier was found on the way in. What holds it back is the depth of its minimum. Another drop stopped further out, at a height of 1.9 Å and 3.8 eV higher in rev-vdW-DF2, and the hop in from there wasn't climbed. In rev-vdW-DF2 the opening holds the atom 4.5 eV more tightly than the perfect sheet does, so getting away costs more than passing.", "rev-vdW-DF2": 0.0}, {"member": "Ni", "note": "In rev-vdW-DF2 the opening holds the atom 3.1 eV more tightly than the perfect sheet does, so getting away costs more than passing.", "rev-vdW-DF2": 0.16, "r²SCAN+rVV10": 0.27, "RPBE": 0.17}, {"member": "Cu", "note": "A trap lies on the path, out of which the atom has to climb about 0.8 eV in rev-vdW-DF2, more than the barrier from above. In rev-vdW-DF2 the opening holds the atom 2.0 eV more tightly than the perfect sheet does, so getting away costs more than passing.", "rev-vdW-DF2": 0.01, "r²SCAN+rVV10": 0.0, "RPBE": 0.02}, {"member": "Zn", "note": "A trap lies on the path, out of which the atom has to climb about 0.9 eV in rev-vdW-DF2, more than the barrier from above. In rev-vdW-DF2 the opening holds the atom 2.4 eV more tightly than the perfect sheet does, so getting away costs more than passing.", "rev-vdW-DF2": 0.16, "RPBE": 0.23}, {"member": "Ga", "note": "From above the atom can stop at a height of 2.8 Å, but a way that never rises more than 0.1 eV above that leads on to a minimum that is 2.09 eV lower, in rev-vdW-DF2 on the coarser k-mesh. So that minimum is taken as the landing. In rev-vdW-DF2 the opening holds the atom 1.9 eV more tightly than the perfect sheet does, so getting away costs more than passing.", "rev-vdW-DF2": 0.34, "RPBE": 0.36}, {"member": "Sr", "rev-vdW-DF2": 0.84, "r²SCAN+rVV10": 0.93, "RPBE": 1.03}, {"member": "Y", "note": "From above the atom can stop at a height of 2.7 Å, but a way that never rises more than 0.1 eV above that leads on to a minimum that is 1.78 eV lower, in rev-vdW-DF2 on the coarser k-mesh. So that minimum is taken as the landing. In rev-vdW-DF2 the opening holds the atom 3.1 eV more tightly than the perfect sheet does, so getting away costs more than passing.", "rev-vdW-DF2": 0.01, "r²SCAN+rVV10": 0.0, "RPBE": 0.01}, {"member": "Zr", "note": "A trap lies on the path, out of which the atom has to climb about 3.6 eV in rev-vdW-DF2, more than the barrier from above. In rev-vdW-DF2 the opening holds the atom 5.0 eV more tightly than the perfect sheet does, so getting away costs more than passing.", "rev-vdW-DF2": 0.02, "r²SCAN+rVV10": 0.0}, {"member": "Nb", "note": "From above the atom relaxes as far as it does from below, so no barrier was found on the way in. What holds it back is the depth of its minimum. Another drop stopped further out, at a height of 2.3 Å and 5.1 eV higher in rev-vdW-DF2, and the hop in from there wasn't climbed. In rev-vdW-DF2 the opening holds the atom 5.9 eV more tightly than the perfect sheet does, so getting away costs more than passing.", "rev-vdW-DF2": 0.0}, {"member": "Mo", "note": "From above the atom relaxes as far as it does from below, so no barrier was found on the way in. What holds it back is the depth of its minimum. Another drop stopped further out, at a height of 2.2 Å and 5.8 eV higher in rev-vdW-DF2, and the hop in from there wasn't climbed. In rev-vdW-DF2 the opening holds the atom 6.7 eV more tightly than the perfect sheet does, so getting away costs more than passing.", "rev-vdW-DF2": 0.0}, {"member": "Ru", "note": "From above the atom relaxes as far as it does from below, so no barrier was found on the way in. What holds it back is the depth of its minimum. Another drop stopped further out, at a height of 2.2 Å and 5.0 eV higher in rev-vdW-DF2, and the hop in from there wasn't climbed. In rev-vdW-DF2 the opening holds the atom 6.3 eV more tightly than the perfect sheet does, so getting away costs more than passing.", "rev-vdW-DF2": 0.0}, {"member": "Rh", "note": "A trap lies on the path, out of which the atom has to climb about 4.0 eV in rev-vdW-DF2, more than the barrier from above. In rev-vdW-DF2 the opening holds the atom 5.5 eV more tightly than the perfect sheet does, so getting away costs more than passing.", "rev-vdW-DF2": 0.02, "r²SCAN+rVV10": 0.08, "RPBE": 0.06}, {"member": "Pd", "note": "A trap lies on the path, out of which the atom has to climb about 2.4 eV in rev-vdW-DF2, more than the barrier from above. In rev-vdW-DF2 the opening holds the atom 3.5 eV more tightly than the perfect sheet does, so getting away costs more than passing.", "rev-vdW-DF2": 0.14, "r²SCAN+rVV10": 0.18, "RPBE": 0.17}, {"member": "Ag", "note": "From above the atom can stop at a height of 1.9 Å, but a way that never rises more than 0.1 eV above that leads on to a minimum that is 0.92 eV lower, in rev-vdW-DF2 on the coarser k-mesh. So that minimum is taken as the landing. In rev-vdW-DF2 the opening holds the atom 1.7 eV more tightly than the perfect sheet does, so getting away costs more than passing.", "rev-vdW-DF2": 0.02, "r²SCAN+rVV10": 0.01, "RPBE": 0.02}, {"member": "Cd", "note": "From above the atom relaxes as far as it does from below, so no barrier was found on the way in. What holds it back is the depth of its minimum. Another drop stopped further out, at a height of 2.0 Å and 0.9 eV higher in rev-vdW-DF2, and the hop in from there wasn't climbed. In rev-vdW-DF2 the opening holds the atom 1.9 eV more tightly than the perfect sheet does, so getting away costs more than passing.", "rev-vdW-DF2": 0.0}, {"member": "In", "note": "A trap lies on the path, out of which the atom has to climb about 1.7 eV in rev-vdW-DF2, more than the barrier from above. The highest hop stays outside the sheet, on one face, so the crossing itself is easier than the barrier.", "rev-vdW-DF2": 0.14, "RPBE": 0.11}, {"member": "Sn", "note": "A trap lies on the path, out of which the atom has to climb about 1.0 eV in rev-vdW-DF2, more than the barrier from above. In rev-vdW-DF2 the opening holds the atom 1.5 eV more tightly than the perfect sheet does, so getting away costs more than passing.", "rev-vdW-DF2": 0.49, "RPBE": 0.62}, {"member": "Sb", "note": "A trap lies on the path, out of which the atom has to climb about 1.2 eV in rev-vdW-DF2, more than the barrier from above. In rev-vdW-DF2 the opening holds the atom 2.1 eV more tightly than the perfect sheet does, so getting away costs more than passing.", "rev-vdW-DF2": 0.97, "r²SCAN+rVV10": 1.13, "RPBE": 1.13}, {"member": "Cs", "rev-vdW-DF2": 4.74, "r²SCAN+rVV10": 5.14, "RPBE": 5.34}, {"member": "Hf", "note": "A trap lies on the path, out of which the atom has to climb about 3.9 eV in rev-vdW-DF2, more than the barrier from above. In rev-vdW-DF2 the opening holds the atom 5.4 eV more tightly than the perfect sheet does, so getting away costs more than passing.", "rev-vdW-DF2": 0.02}, {"member": "Ta", "note": "From above the atom relaxes as far as it does from below, so no barrier was found on the way in. What holds it back is the depth of its minimum. Another drop stopped further out, at a height of 2.2 Å and 5.4 eV higher in rev-vdW-DF2, and the hop in from there wasn't climbed. In rev-vdW-DF2 the opening holds the atom 6.3 eV more tightly than the perfect sheet does, so getting away costs more than passing.", "rev-vdW-DF2": 0.0}, {"member": "W", "note": "From above the atom relaxes as far as it does from below, so no barrier was found on the way in. What holds it back is the depth of its minimum. Another drop stopped further out, at a height of 2.1 Å and 6.1 eV higher in rev-vdW-DF2, and the hop in from there wasn't climbed. In rev-vdW-DF2 the opening holds the atom 7.2 eV more tightly than the perfect sheet does, so getting away costs more than passing.", "rev-vdW-DF2": 0.0}, {"member": "Re", "note": "A trap lies on the path, out of which the atom has to climb about 6.0 eV in rev-vdW-DF2, more than the barrier from above. A negative barrier means that those single points put the top's structure under the landing's, so that they show no barrier at that structure. The top is a crossing of two electronic states, and not a smooth saddle. Other functionals would put that crossing elsewhere, so their single points there are probably too low.", "rev-vdW-DF2": 0.02, "r²SCAN+rVV10": -0.1, "RPBE": -0.09}, {"member": "Ir", "note": "A trap lies on the path, out of which the atom has to climb about 4.4 eV in rev-vdW-DF2, more than the barrier from above. In rev-vdW-DF2 the opening holds the atom 6.0 eV more tightly than the perfect sheet does, so getting away costs more than passing.", "rev-vdW-DF2": 0.01, "r²SCAN+rVV10": 0.02}, {"member": "Pt", "note": "A trap lies on the path, out of which the atom has to climb about 0.3 eV in rev-vdW-DF2, more than the barrier from above. In rev-vdW-DF2 the opening holds the atom 4.9 eV more tightly than the perfect sheet does, so getting away costs more than passing.", "rev-vdW-DF2": 0.08, "r²SCAN+rVV10": 0.09, "RPBE": 0.1}, {"member": "Au", "note": "A trap lies on the path, out of which the atom has to climb about 1.5 eV in rev-vdW-DF2, more than the barrier from above. In rev-vdW-DF2 the opening holds the atom 2.9 eV more tightly than the perfect sheet does, so getting away costs more than passing.", "rev-vdW-DF2": 0.24, "r²SCAN+rVV10": 0.22, "RPBE": 0.41}, {"member": "Pb", "rev-vdW-DF2": 0.9, "r²SCAN+rVV10": 0.95, "RPBE": 1.13}, {"member": "Bi", "note": "In rev-vdW-DF2 the opening holds the atom 1.8 eV more tightly than the perfect sheet does, so getting away costs more than passing.", "rev-vdW-DF2": 1.07, "r²SCAN+rVV10": 1.18, "RPBE": 1.26}]}, {"quantity": "the atom's binding energy in the deepest minimum that was found at the opening with the sheet's atoms in their places, from the free atom (positive where it binds), in eV", "methods_and_checks": ["Plane-wave PAW DFT in our DFT code, on a neutral, free-standing sheet. r²SCAN+rVV10 (in TaS₂ and NbS₂, rev-vdW-DF2) relaxed the minima and paths, which the learned potential PET-MAD-S 1.6 proposed, and the other functionals are single points at its structures. The barriers are unchecked, as we found no measured one for a metal's passage through a known opening. Against related measurements, mostly on supported sheets or bulk crystals, r²SCAN+rVV10 missed two of our marks. Taking a top under the free atom's energy plus 0.3 eV as passable, it gave 4 of 5 reported outcomes (3 of them inferred with DFT's help), but not the only one that was blocked, Au at bilayer silica. For K on graphene it gave a binding 46% (0.46 eV) stronger, and a height just over 7% lower, than those on graphite, against marks of 25% and 7%. It met our marks on 6 bond lengths in graphene's holes (1.2% off on average; 4 are EXAFS fits of N-doped carbon powders) and on adatoms' sites and magnetism (5 of 6 right, but not Co's site). The search can miss a lower path or minimum. A second one, with other random starts and twice the effort, moved 5 of 58 random cases' barriers by over 0.1 eV: one down by 0.4 eV (53%), and four up by 8 to 14%. Another learned potential led DFT to a barrier over 0.1 eV lower in 2 of 27 (by 4 to 5%), and to such a deeper minimum in 1 of 28 (by 7% of its binding). Cells about twice as large moved 10 barriers by 0.05 eV on average (1.5% of their mean, but 45% of the smallest), and their binding energies by up to 7%, though the cases that depend most on the k-mesh weren't among them. In 4 cases VASP, on the same structures, differed by up to 0.02 eV in the barrier (at most 8%) and up to 0.13 eV in the binding energy (29% of that one)."], "members": [{"member": "Li", "rev-vdW-DF2": 4.03, "r²SCAN+rVV10": 4.19, "RPBE": 3.96}, {"member": "Na", "rev-vdW-DF2": 3.09, "r²SCAN+rVV10": 3.44, "RPBE": 2.95}, {"member": "Mg", "rev-vdW-DF2": 4.8, "r²SCAN+rVV10": 5.55, "RPBE": 4.62}, {"member": "Al", "rev-vdW-DF2": 6.9, "r²SCAN+rVV10": 7.53, "RPBE": 6.61}, {"member": "K", "rev-vdW-DF2": 3.42, "r²SCAN+rVV10": 3.77, "RPBE": 3.18}, {"member": "Ca", "rev-vdW-DF2": 5.88, "r²SCAN+rVV10": 6.54, "RPBE": 5.25}, {"member": "Sc", "rev-vdW-DF2": 9.99, "r²SCAN+rVV10": 10.59, "RPBE": 9.32}, {"member": "Ti", "rev-vdW-DF2": 11.14, "r²SCAN+rVV10": 11.08, "RPBE": 10.43}, {"member": "V", "rev-vdW-DF2": 10.44, "r²SCAN+rVV10": 10.46, "RPBE": 9.75}, {"member": "Cr", "rev-vdW-DF2": 8.53, "r²SCAN+rVV10": 8.38, "RPBE": 7.85}, {"member": "Mn", "rev-vdW-DF2": 8.03, "r²SCAN+rVV10": 7.41, "RPBE": 7.26}, {"member": "Fe", "rev-vdW-DF2": 8.8, "r²SCAN+rVV10": 8.22, "RPBE": 7.94}, {"member": "Ni", "rev-vdW-DF2": 7.43, "r²SCAN+rVV10": 7.53, "RPBE": 6.7}, {"member": "Cu", "rev-vdW-DF2": 5.06, "r²SCAN+rVV10": 5.69, "RPBE": 4.48}, {"member": "Zn", "rev-vdW-DF2": 3.15, "r²SCAN+rVV10": 3.92, "RPBE": 2.81}, {"member": "Ga", "rev-vdW-DF2": 5.14, "r²SCAN+rVV10": 5.77, "RPBE": 4.7}, {"member": "Sr", "rev-vdW-DF2": 5.27, "r²SCAN+rVV10": 5.94, "RPBE": 4.91}, {"member": "Y", "rev-vdW-DF2": 9.75, "r²SCAN+rVV10": 10.38, "RPBE": 8.95}, {"member": "Zr", "rev-vdW-DF2": 12.49, "r²SCAN+rVV10": 12.6, "RPBE": 11.59}, {"member": "Nb", "rev-vdW-DF2": 12.8, "r²SCAN+rVV10": 12.75, "RPBE": 11.77}, {"member": "Mo", "rev-vdW-DF2": 11.71, "r²SCAN+rVV10": 11.17, "RPBE": 10.58}, {"member": "Ru", "rev-vdW-DF2": 11.64, "r²SCAN+rVV10": 11.39, "RPBE": 10.48}, {"member": "Rh", "rev-vdW-DF2": 10.16, "r²SCAN+rVV10": 10.0, "RPBE": 9.02}, {"member": "Pd", "rev-vdW-DF2": 6.64, "r²SCAN+rVV10": 7.06, "RPBE": 5.59}, {"member": "Ag", "rev-vdW-DF2": 3.7, "r²SCAN+rVV10": 4.11, "RPBE": 2.81}, {"member": "Cd", "rev-vdW-DF2": 2.45, "r²SCAN+rVV10": 3.19, "RPBE": 1.84}, {"member": "In", "rev-vdW-DF2": 4.45, "r²SCAN+rVV10": 5.15, "RPBE": 3.8}, {"member": "Sn", "rev-vdW-DF2": 5.35, "r²SCAN+rVV10": 5.75, "RPBE": 4.62}, {"member": "Sb", "rev-vdW-DF2": 4.53, "r²SCAN+rVV10": 4.34, "RPBE": 3.66}, {"member": "Cs", "rev-vdW-DF2": 3.6, "r²SCAN+rVV10": 3.97, "RPBE": 3.29}, {"member": "Hf", "rev-vdW-DF2": 12.58, "r²SCAN+rVV10": 13.29, "RPBE": 11.8}, {"member": "Ta", "rev-vdW-DF2": 13.68, "r²SCAN+rVV10": 14.23, "RPBE": 12.84}, {"member": "W", "rev-vdW-DF2": 13.45, "r²SCAN+rVV10": 13.27, "RPBE": 12.36}, {"member": "Re", "note": "The top is a crossing of two electronic states, and not a smooth saddle. Other functionals would put that crossing elsewhere, so their single points there are probably too low.", "rev-vdW-DF2": 12.7, "r²SCAN+rVV10": 12.84, "RPBE": 11.68}, {"member": "Ir", "rev-vdW-DF2": 11.71, "r²SCAN+rVV10": 11.75, "RPBE": 10.57}, {"member": "Pt", "rev-vdW-DF2": 8.9, "r²SCAN+rVV10": 9.17, "RPBE": 7.78}, {"member": "Au", "rev-vdW-DF2": 4.68, "r²SCAN+rVV10": 5.17, "RPBE": 3.68}, {"member": "Pb", "rev-vdW-DF2": 4.6, "r²SCAN+rVV10": 4.68, "RPBE": 4.03}, {"member": "Bi", "rev-vdW-DF2": 4.13, "r²SCAN+rVV10": 3.97, "RPBE": 3.41}], "agreement": {"margin": 0.1, "all methods": {"on_each_member's_sign": {"agree": 39, "disagree": 0}, "on_each_pair's_order": {"agree": 691, "disagree": 22, "too_close_to_tell": 28}}, "r²SCAN+rVV10 against rev-vdW-DF2": {"on_each_member's_sign": {"agree": 39, "disagree": 0}, "on_each_pair's_order": {"agree": 705, "disagree": 11, "too_close_to_tell": 25}, "mean_difference": 0.242, "mean_absolute_difference_as_percent_of_the_mean_size": 5.2, "mean_absolute_difference_in_changes_between_members_as_percent_of_their_mean_size": 11.2}, "RPBE against rev-vdW-DF2": {"on_each_member's_sign": {"agree": 39, "disagree": 0}, "on_each_pair's_order": {"agree": 705, "disagree": 9, "too_close_to_tell": 27}, "mean_difference": -0.716, "mean_absolute_difference_as_percent_of_the_mean_size": 9.4, "mean_absolute_difference_in_changes_between_members_as_percent_of_their_mean_size": 8.6}}}]}